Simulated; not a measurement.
{"formula": "Na4ZnO3", "space_group": "Cc", "property": "band gap", "method": {"name": "HSE06, without phonons or spin–orbit coupling, but for the values that name the coupling", "program": "dft", "known_error": "In our tests on 31 oxides and halides of Zn, Cd, Ga, In, Ge, Sn or Sb, HSE06's gap was nearly always narrower than the measured one, by 0.55 eV on average."}, "values": {"band_gap_eV": 2.79, "gap_type": "direct", "valence_top_at": "Γ", "conduction_bottom_at": "Γ", "least_direct_gap_eV": 2.79, "band_gap_with_spin_orbit_eV": 2.79}, "structure": {"cell": {"a": 11.031, "b": 5.769, "c": 8.041, "beta": 113.47}, "sites": [["Na", "4a", 0, 0.1584, 0], ["Na", "4a", 0.0806, 0.2829, 0.6942], ["Na", "4a", 0.1729, 0.1613, 0.4063], ["Na", "4a", 0.2689, 0.3451, 0.1012], ["Zn", "4a", 0.4069, 0.1476, 0.7869], ["O", "4a", 0.0705, 0.5004, 0.9359], ["O", "4a", 0.2394, 0.0098, 0.6985], ["O", "4a", 0.4507, 0.4536, 0.7369]], "relaxed_in": "r²SCAN", "starting_structure": "a calculated one from the Open Quantum Materials Database"}, "ground_state": {"method": "r²SCAN", "program": "dft", "energy_above_hull_meV_per_atom": 28, "band_gap_eV": 1.77, "magnetic_order": "none"}, "notes_on_the_results": {"notes": ["Spin–orbit coupling doesn't change the gap in r²SCAN on this structure, and so is taken not to change HSE06's."]}, "run_times": {"this_property": ["HSE06 single point with band energies (16 atoms, 48 k-points, bands at 4 k-points): 30 s on 16 vCPUs (AMD EPYC).", "r²SCAN+SOC single point with band energies (16 atoms, 48 k-points, with a search for the band edges over many further k-points): 26 s on 16 vCPUs (Intel Xeon).", "Together these used 15 vCPU-minutes.", "Of these, the runs added for a study of the band edges with spin–orbit coupling (methods run: r²SCAN+SOC) used 6.9 vCPU-minutes.", "A calculation may also rest on runs that weren't added for it."]}}